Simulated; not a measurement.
{"formula": "AlN", "space_group": "P6_3mc", "property": "point defect", "of": {"defect": "Ge on Al's site"}, "method": {"name": "r²SCAN supercell at one k-point, searched from several starting structures in PBEsol, corrected for its size, and set against HSE06's band edges, with the energies of the states that are stable or nearly so from a larger supercell of 156 atoms", "program": "VASP 6.6.1, with our DFT code for the band edges and the permittivity, and pydefect 0.10.1 for the correction", "known_error": "Twenty donors' levels were 0.15 eV from measured ones on average, but the seven deeper than 0.1 eV were 0.4 off and the worst 1.4; formation energies were 0.5 eV off for Schottky and Frenkel pairs, nearly all in halides, and a like calculation of neutral oxygen vacancies was 0.8 eV off; those tests had no larger supercell."}, "notes": ["Charges from +1 to −3 were calculated, in a supercell of 64 atoms whose images lie 9.6 Å apart. There, at one mean-value k-point, away from Γ, VASP relaxed 17 defect structures with PBEsol, and then, with r²SCAN, the best at each charge that the defect held. A relaxation stops, often at its first step in the second functional, once it is predicted to gain under 4 meV more in the first or 8 meV in the second, and that gain is counted. One that runs out of steps may have up to 50 meV left. The size correction (after Kumagai and Oba) uses a static permittivity of 7.7 to 9.1 by axis.", "The remaining notes are on the crystal's structure and ground state.", "The gap in r²SCAN is typically 20 to 30% too narrow, by our tests."], "caution": "Some of these results are doubtful; see the notes after them.", "values": {"host_band_gap_eV": 5.6, "stable_charges": null, "transition_levels": [{"charges": "+1/0", "above_valence_band_eV": null, "below_conduction_band_eV": null}, {"charges": "0/-1", "above_valence_band_eV": null, "below_conduction_band_eV": null}], "formation_energy_with_fermi_level_at_valence_band_top_eV": {"+1": -1.93, "0": null, "-1": 7.65, "-2": 13.56, "-3": 19.64}, "formation_energy_with_fermi_level_in_mid_gap_eV": 0.87, "growth_for_these_energies": {"favours_the_defect": "most", "chemical_potentials_from_elements_at_0_K_eV": {"Ge": 0.0, "Al": -2.23}, "in_equilibrium_with": ["elemental Ge", "N₂ gas at 1000 K and 1 bar"]}, "unpaired_electrons": {"+1": 0, "0": 1, "-1": 0}}, "structure": {"cell": {"a": 3.107, "c": 4.979}, "sites": [["Al", "2b", "1/3", "2/3", 0], ["N", "2b", "1/3", "2/3", 0.3816]], "relaxed_in": "r²SCAN", "starting_structure": "a measured one from the Crystallography Open Database"}, "ground_state": {"method": "r²SCAN", "program": "our DFT code", "energy_above_hull_meV_per_atom": 0, "magnetic_order": "none"}, "notes_on_the_results": {"notes": ["Aligned by the mean electrostatic potential, HSE06's valence-band top lies 0.67 eV below r²SCAN's, and its conduction-band bottom 0.02 eV above r²SCAN's, whose gap is 4.91 eV with the supercell's settings. Unless it is said below, a deep level stays put while those edges move, so its depth changes by that edge's shift.", "With r²SCAN, VASP also relaxed the states that are stable or nearly so in a larger supercell, of 156 atoms whose images lie 12.3 Å apart, and corrected them likewise. That changed their energies by −0.03 eV at +1, −0.03 eV at 0 with the electron trapped and +0.11 eV at −1. The results include those changes, while the structures, the relaxation that follows a capture and any other state's energy are the first cell's. Counting from the valence-band top, the first cell alone gave (+1/0) at 4.52 eV; (0/−1) unsettled at 4.92 eV. Not all of that is settled.", "The charges' crossing (+1/−1) lies 4.79 eV above the valence-band top.", "At a charge of +1, it has 4 N at 1.89 Å, where Al had 4 N at 1.89 Å. At a charge of −1, it has 3 N at 2.02 Å, where Al had 4 N at 1.89 Å, and one N atom has moved 0.9 Å away from the defect's site. At a charge of 0 the defect has the localised electron. 34% of its orbital is on one Ge, with 54% in all on four N nearby. The Ge's 4 bonds to N, of 1.89 Å, lengthen by between 0.11 and 0.15 Å.", "At a charge of −3 it or the atoms near it can rearrange, but the best such structure that was found misses being stable by 0.79 eV where it comes nearest: it has 3 N at 2.10 to 2.53 Å, where Al had 4 N at 1.89 Å, and lies 0.5 Å off the site, and one N atom has moved 0.9 Å away from the defect's site.", "The following capture's numbers are only for information, and aren't settled, since the energy of one of its two charges isn't. At a charge of 0 the defect can capture a hole from the valence-band top, which frees 4.52 eV. The atoms then move, by 1.3 amu^½ Å in mass-weighted distance, and give 1.25 eV to phonons, so the emission peaks at 3.27 eV. Of that relaxation, 0.25 eV is the correction for the cell's size, mostly for the ions' polarisation beyond it. The motion and its forces are only those within the cell. By the forces that set off that motion, the phonons' mean energy is 75 meV, and so the Huang–Rhys factor is 17. That makes the band 0.72 eV wide at half its height in the cold, and 0.76 eV at 300 K. The two states' parabolas cross 2.1 eV up, which is the classical barrier to capture without light. Any error in HSE06's gap passes into these energies.", "At a charge of 0 the electron is loosely trapped. In our tests such ones came out up to 1.1 eV deeper than in HSE06, so that charge's energy and levels aren't settled.", "These numbers aren't settled, and are only for information. The charges that came out stable are +1, 0 and −1. With the Fermi level at the valence-band top, the formation energy came out at 2.60 eV at a charge of 0. A localised carrier's energy is from an orbital of the distorted cell without it, and moves with its band edge from r²SCAN to HSE06. Counted from the valence-band top, the runs put the level (+1/0) at 4.53 eV and the level (0/−1) at 5.05 eV.", "N₂ is taken as no richer than at 1000 K and 1 bar, and all else is at 0 K. With the Fermi level less than 1.93 eV above the valence-band top its energy is below zero, so it would form until it had pushed the Fermi level back.", "The size correction reaches 2.0 eV in the first supercell, so the energy at a charge of −3 is less sure. Only the nearest neighbours are listed, so longer bonds may be left out. HSE06 often makes so wide a gap too narrow, by a few tenths of an eV or, in the widest, by over 2 eV, so levels may lie further from one edge or both than is given, and one just inside the true gap may be missed. The edges' error also passes into the formation energies of charged states, and of those with a shallow or localised carrier.", "The remaining notes are on the crystal's structure and ground state.", "Only estimates put some other structures of this formula higher, so one may still be lower. They rest partly on a stored DFT result in our DFT code's r²SCAN, and partly on structures that a learned potential relaxed, and DFT didn't."]}, "run_times": {"this_property": ["Our DFT code, r²SCAN single point (4 atoms, 320 k-points): 4 s on 4 vCPUs (AMD EPYC).", "Our DFT code, HSE06 single point (4 atoms, 144 k-points): 3 s on 16 vCPUs (AMD EPYC).", "Our DFT code, r²SCAN single point with band energies (4 atoms, 600 k-points, bands at 4 k-points): 4 s on 4 vCPUs (AMD EPYC).", "Our DFT code, r²SCAN DFPT Γ-point phonons, permittivity and Born charges with their ground state (4 atoms, 320 k-points, 320-point k-mesh for the density and further k-points of its own for the field's response): 8 s on 4 vCPUs (Intel Xeon).", "pydefect, finite-size charge corrections, 26 runs: 2 to 4 s each on 4 vCPUs, summing to 59 s.", "Its runs, timed or not, include those on the perfect crystal, and any on an element, but not those behind its hull of competing phases."]}}